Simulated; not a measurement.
{"material": "PtSn₄ on β-Ga₂O₃(001)", "family": "contacts to zinc oxide and gallium oxide", "design": {"semiconductor": "beta-Ga2O3", "face": "(001)", "contact": "PtSn4"}, "name": "PtSn₄ on β-Ga₂O₃(001)", "semiconductor": "beta-Ga2O3", "semiconductor_face": "(001)", "contact": "PtSn4", "contact_structure": "relaxed from COD 1522862", "contact_space_group": "Ccce", "spin": "none, so any magnetic order is left out", "terminating_element": null, "segregated_element": null, "method": "Periodic cells of alternating semiconductor and contact, each with two interfaces and its own orientation of the contact, which takes the strain. The learned potential PET-MAD chose each cell's endings and arrangement. The DFT code then relaxed all but the semiconductor's middle in r²SCAN (PAW, 480 eV). That build's own runs of the bulk crystals set its energies and levels against tables of the crystals' lattices, energies of formation and HSE06 band edges. Those tables and the comparison with measurements were made beforehand, with older builds of the DFT code. The potential searched cell 1 twice, on slabs with 6 and with 12 Å of the contact, and the first structure was kept unless the second was over 0.02 J/m² lower by that potential. A barrier joins r²SCAN's Fermi level to the bulk's HSE06 band edges through the electrostatic potential in that middle. It and the interface energy are means of the cell's two interfaces. The interface energy is against the bulk semiconductor and the strained contact, whose strain energy is the learned potential's, at the chemical potentials given, which are in the middle of any range that is left free, and against the pure element for any added atoms. That with no reservoir has each cell at the potentials that favour it least, of those that the two crystals allow. A relaxation has settled once its forces are under 0.12 eV/Å and the next step promises under 0.03 eV, or once they are under 0.35 eV/Å and two steps have gained under 0.03 eV.", "check_against_measurements": {"summary": "This method failed its comparison with measurements on such contacts. Against published electron barriers of 28 contacts on ZnO and β-Ga₂O₃, it was 0.57 eV off (root mean square), and 0.28 eV too low on average. The difference between two contacts was 0.75 eV off, which is worse than the 0.25 eV of predicting none, as it makes barriers vary with the metal far more than measured ones do. Compounds and interface energies are unchecked. That comparison came before the search was made to favour stoichiometric faces, and a rerun of most of its cases was still worse than predicting none. The calculated gaps of ZnO and β-Ga₂O₃ are only 2.50 and 4.19 eV, against a measured 3.35 (as quoted in Allen's thesis, University of Canterbury, 2008) and 4.88 (as quoted by Mock et al., Physical Review B 96, 245205, 2017), so hole barriers are probably too low. So these values are this method's, and aren't known to be a real contact's.", "properties": {}}, "notes": ["every interface is clean and at 0 K; the search lets the outer 3 to 4 Å of each crystal mix, which for a reactive metal can take up most or all of the contact, as that may be only 11 Å thick", "the search is short and can miss the lowest arrangement, and the barriers have no image lowering or band bending", "the k-mesh is shifted to leave out the zone's centre, so states at a band's very edge aren't sampled; a negative barrier means that the Fermi level lies in the band, and its size is rough", "in choosing the cells, any more or less O than a stoichiometric face has was priced at whichever end of the semiconductor's range of chemical potentials favours it least"], "caution": "Some of these results are doubtful; see the notes after them.", "electron_barrier_eV": 1.21, "hole_barrier_eV": 2.98, "hse06_band_gap_eV": 4.19, "interface_energy_J_per_m2": 1.02, "interface_energy_with_no_reservoir_J_per_m2": 1.17, "values_are": "means over the cells", "cells_without_a_result": 0, "barrier_standard_error_eV": 0.16, "barrier_standard_error_is": "from the 0.27 eV by which such a contact's cells usually scatter", "chemical_potentials_against_the_elements_eV": {"Ga": -2.61, "O": -1.74, "Pt": -0.8, "Sn": -0.2}, "cells": [{"contact_face": "(111)", "contact_strains_percent": [5.9, -6.6], "area_angstrom2": 55.9, "formula": "Ga48O72Pt8Sn26", "electron_barrier_eV": 1.4, "hole_barrier_eV": 2.78, "interface_energy_J_per_m2": 1.07, "k_mesh": [4, 4, 1], "largest_force_eV_per_angstrom": 0.067, "relaxation_settled": true, "thickest_mixed_layer_angstrom": 0.0, "contact_atoms": 34, "contact_atoms_over_3.6_angstrom_from_the_semiconductors": 20, "structure_from_the_learned_potential": {"lattice_angstrom": [[-1.519, 6.128, 0.0], [-9.115, 0.0, 0.0], [2.929, 0.866, 37.598]], "species": ["Sn", "Sn", "Sn", "Sn", "Sn", "Pt", "Sn", "Sn", "Sn", "Pt", "O", "O", "O", "Ga", "Ga", "Ga", "O", "O", "Ga", "O", "Ga", "Ga", "O", "O", "O", "O", "O", "O", "Ga", "Ga", "Ga", "O", "O", "O", "Ga", "Ga", "Ga", "O", "O", "O", "O", "O", "O", "Ga", "Ga", "Ga", "O", "O", "O", "Ga", "Ga", "Ga", "O", "O", "O", "O", "O", "O", "Ga", "Ga", "Ga", "O", "O", "O", "Ga", "Ga", "Ga", "O", "O", "O", "O", "O", "O", "Ga", "Ga", "Ga", "O", "O", "O", "Ga", "Ga", "Ga", "O", "O", "O", "O", "O", "O", "Ga", "Ga", "Ga", "O", "O", "O", "Ga", "Ga", "Ga", "O", "O", "O", "O", "O", "O", "Ga", "Ga", "Ga", "O", "O", "O", "Ga", "Ga", "Ga", "O", "O", "O", "O", "O", "O", "Ga", "Ga", "O", "Ga", "O", "O", "Ga", "Ga", "Ga", "O", "O", "O", "Pt", "Sn", "Sn", "Sn", "Pt", "Sn", "Sn", "Sn", "Sn", "Sn", "Sn", "Pt", "Pt", "Sn", "Sn", "Sn", "Sn", "Sn", "Sn", "Sn", "Sn", "Pt", "Pt", "Sn"], "cartesian_positions_angstrom": [[-1.526, 0.721, -15.637], [-8.733, 4.313, -15.361], [-2.681, 3.98, -14.961], [-8.291, 1.536, -13.866], [-5.119, 2.835, -13.162], [-7.497, 3.902, -12.905], [-4.572, -0.034, -12.662], [-1.912, 1.234, -12.497], [-9.667, 5.172, -12.31], [-2.849, 3.8, -12.2], [-1.556, 0.29, -10.694], [-7.675, 0.172, -10.676], [-4.545, 0.153, -10.639], [-7.554, 3.424, -10.387], [-4.431, 3.344, -10.169], [-1.603, 3.361, -10.051], [-6.028, 2.397, -10.014], [-9.115, 2.445, -9.985], [-6.101, 0.476, -9.525], [-3.04, 2.305, -9.516], [-9.134, 0.554, -9.47], [-3.052, 0.42, -9.418], [-7.601, 4.682, -8.926], [-4.534, 4.683, -8.842], [-1.538, 4.733, -8.802], [-7.587, 0.653, -8.136], [-4.595, 0.591, -8.081], [-1.491, 0.619, -8.069], [-9.114, 4.847, -7.456], [-6.092, 4.83, -7.438], [-3.027, 4.855, -7.369], [-6.066, 2.928, -7.157], [-9.125, 2.933, -7.153], [-3.039, 2.964, -6.981], [-4.554, 1.942, -6.787], [-7.595, 1.97, -6.803], [-1.522, 1.959, -6.767], [-1.492, 5.226, -6.258], [-7.609, 5.171, -6.287], [-4.573, 5.22, -6.269], [-7.594, 1.494, -5.039], [-4.566, 1.468, -5.022], [-1.513, 1.463, -5.015], [-1.519, 4.751, -4.484], [-7.596, 4.751, -4.484], [-4.557, 4.751, -4.484], [-9.115, 3.757, -4.196], [-6.076, 3.757, -4.196], [-3.038, 3.757, -4.196], [-9.115, 1.848, -3.866], [-6.076, 1.848, -3.866], [-3.038, 1.848, -3.866], [-1.519, 6.085, -3.178], [-7.596, 6.085, -3.178], [-4.557, 6.085, -3.178], [-7.596, 2.013, -2.462], [-4.557, 2.013, -2.462], [-1.519, 2.013, -2.462], [-7.596, 0.123, -1.775], [-4.557, 0.123, -1.775], [-1.519, 0.123, -1.775], [-9.115, 4.341, -1.445], [-6.076, 4.341, -1.445], [-3.038, 4.341, -1.445], [-7.596, 3.348, -1.156], [-4.557, 3.348, -1.156], [-1.519, 3.348, -1.156], [-9.115, 0.476, -0.616], [-6.076, 0.476, -0.616], [-3.038, 0.476, -0.616], [-7.596, 2.88, 0.616], [-4.557, 2.88, 0.616], [-1.519, 2.88, 0.616], [-9.115, 0.008, 1.156], [-6.076, 0.008, 1.156], [-3.038, 0.008, 1.156], [-9.115, 5.143, 1.445], [-6.076, 5.143, 1.445], [-3.038, 5.143, 1.445], [-9.115, 3.233, 1.775], [-6.076, 3.233, 1.775], [-3.038, 3.233, 1.775], [-9.115, 1.343, 2.462], [-6.076, 1.343, 2.462], [-3.038, 1.343, 2.462], [-7.596, 3.399, 3.178], [-4.557, 3.399, 3.178], [-1.519, 3.399, 3.178], [-7.596, 1.509, 3.866], [-4.557, 1.509, 3.866], [-1.519, 1.509, 3.866], [-9.115, 5.727, 4.196], [-6.076, 5.727, 4.196], [-3.038, 5.727, 4.196], [-7.596, 4.734, 4.484], [-4.557, 4.734, 4.484], [-1.519, 4.734, 4.484], [-9.106, 1.89, 5.023], [-6.078, 1.863, 5.04], [-3.044, 1.895, 5.015], [-7.583, 4.315, 6.288], [-4.586, 4.26, 6.258], [-1.504, 4.266, 6.269], [-3.034, 1.398, 6.767], [-6.076, 1.386, 6.804], [-9.117, 1.415, 6.787], [-1.517, 0.392, 6.979], [-4.546, 0.424, 7.153], [-7.606, 0.428, 7.157], [-3.051, 4.63, 7.368], [-9.1, 4.654, 7.437], [-6.078, 4.638, 7.456], [-3.068, 2.738, 8.068], [-9.078, 2.766, 8.08], [-6.087, 2.704, 8.137], [-4.54, 4.752, 8.803], [-1.545, 4.803, 8.84], [-7.593, 4.804, 8.927], [-1.51, 2.935, 9.416], [-4.54, 2.802, 9.47], [-1.515, 1.05, 9.509], [-7.575, 2.882, 9.525], [-4.559, 0.911, 9.99], [-7.645, 0.961, 10.019], [-4.472, 6.126, 10.047], [-1.646, 6.138, 10.167], [-7.637, 6.062, 10.386], [-9.133, 3.208, 10.635], [-5.999, 3.189, 10.677], [-3.004, 3.063, 10.692], [-3.222, 5.689, 12.197], [-5.523, 4.318, 12.309], [-2.652, 2.121, 12.495], [-9.12, 3.408, 12.654], [-7.698, 5.588, 12.906], [-8.549, 0.545, 13.153], [-5.389, 1.829, 13.87], [-3.39, 5.499, 14.959], [-6.444, 5.174, 15.358], [-3.021, 2.636, 15.638], [-9.405, 5.867, 16.188], [-0.95, 1.334, 16.729], [-5.383, 1.429, 16.692], [-7.71, 2.861, 16.772], [-3.191, 0.285, 17.964], [-1.452, 3.597, 18.32], [-4.524, 3.491, 18.368], [-6.204, 0.736, 19.231], [-9.273, 0.625, 19.271], [-7.531, 3.945, 19.638], [-3.013, 1.365, 20.83], [-5.342, 2.797, 20.906], [-0.659, 2.888, 20.856], [-2.84, 4.48, 21.405]]}, "structure_relaxed_in_r2scan": {"lattice_angstrom": [[-1.519, 6.128, 0.0], [-9.115, 0.0, 0.0], [3.108, 1.054, 37.613]], "species": ["Sn", "Sn", "Sn", "Sn", "Sn", "Pt", "Sn", "Sn", "Sn", "Pt", "O", "O", "O", "Ga", "Ga", "Ga", "O", "O", "Ga", "O", "Ga", "Ga", "O", "O", "O", "O", "O", "O", "Ga", "Ga", "Ga", "O", "O", "O", "Ga", "Ga", "Ga", "O", "O", "O", "O", "O", "O", "Ga", "Ga", "Ga", "O", "O", "O", "Ga", "Ga", "Ga", "O", "O", "O", "O", "O", "O", "Ga", "Ga", "Ga", "O", "O", "O", "Ga", "Ga", "Ga", "O", "O", "O", "O", "O", "O", "Ga", "Ga", "Ga", "O", "O", "O", "Ga", "Ga", "Ga", "O", "O", "O", "O", "O", "O", "Ga", "Ga", "Ga", "O", "O", "O", "Ga", "Ga", "Ga", "O", "O", "O", "O", "O", "O", "Ga", "Ga", "Ga", "O", "O", "O", "Ga", "Ga", "Ga", "O", "O", "O", "O", "O", "O", "Ga", "Ga", "O", "Ga", "O", "O", "Ga", "Ga", "Ga", "O", "O", "O", "Pt", "Sn", "Sn", "Sn", "Pt", "Sn", "Sn", "Sn", "Sn", "Sn", "Sn", "Pt", "Pt", "Sn", "Sn", "Sn", "Sn", "Sn", "Sn", "Sn", "Sn", "Pt", "Pt", "Sn"], "cartesian_positions_angstrom": [[-1.636, 0.643, -15.662], [-8.834, 4.254, -15.352], [-2.82, 3.902, -14.967], [-8.323, 1.553, -13.832], [-5.159, 2.76, -13.022], [-7.479, 3.908, -12.929], [-4.501, -0.064, -12.66], [-1.891, 1.201, -12.515], [-9.659, 5.161, -12.305], [-2.855, 3.779, -12.232], [-1.537, 0.326, -10.677], [-7.663, 0.17, -10.667], [-4.529, 0.153, -10.625], [-7.55, 3.434, -10.392], [-4.421, 3.362, -10.17], [-1.606, 3.379, -10.07], [-6.026, 2.403, -9.994], [-9.107, 2.468, -9.96], [-6.085, 0.484, -9.526], [-3.031, 2.321, -9.509], [-9.124, 0.571, -9.465], [-3.041, 0.438, -9.42], [-7.594, 4.692, -8.906], [-4.525, 4.696, -8.824], [-1.533, 4.741, -8.793], [-7.581, 0.664, -8.129], [-4.588, 0.605, -8.071], [-1.483, 0.632, -8.058], [-9.107, 4.861, -7.463], [-6.088, 4.845, -7.443], [-3.021, 4.871, -7.376], [-6.063, 2.946, -7.13], [-9.119, 2.95, -7.127], [-3.037, 2.98, -6.968], [-4.55, 1.957, -6.79], [-7.591, 1.984, -6.806], [-1.519, 1.977, -6.77], [-1.488, 5.229, -6.249], [-7.604, 5.179, -6.277], [-4.568, 5.223, -6.258], [-7.593, 1.509, -5.034], [-4.564, 1.485, -5.017], [-1.513, 1.482, -5.01], [-1.519, 4.751, -4.484], [-7.596, 4.751, -4.484], [-4.557, 4.751, -4.484], [-9.115, 3.757, -4.196], [-6.076, 3.757, -4.196], [-3.038, 3.757, -4.196], [-9.115, 1.848, -3.866], [-6.076, 1.848, -3.866], [-3.038, 1.848, -3.866], [-1.519, 6.085, -3.178], [-7.596, 6.085, -3.178], [-4.557, 6.085, -3.178], [-7.596, 2.013, -2.462], [-4.557, 2.013, -2.462], [-1.519, 2.013, -2.462], [-7.596, 0.123, -1.775], [-4.557, 0.123, -1.775], [-1.519, 0.123, -1.775], [-9.115, 4.341, -1.445], [-6.076, 4.341, -1.445], [-3.038, 4.341, -1.445], [-7.596, 3.348, -1.156], [-4.557, 3.348, -1.156], [-1.519, 3.348, -1.156], [-9.115, 0.476, -0.616], [-6.076, 0.476, -0.616], [-3.038, 0.476, -0.616], [-7.596, 2.88, 0.616], [-4.557, 2.88, 0.616], [-1.519, 2.88, 0.616], [-9.115, 0.008, 1.156], [-6.076, 0.008, 1.156], [-3.038, 0.008, 1.156], [-9.115, 5.143, 1.445], [-6.076, 5.143, 1.445], [-3.038, 5.143, 1.445], [-9.115, 3.233, 1.775], [-6.076, 3.233, 1.775], [-3.038, 3.233, 1.775], [-9.115, 1.343, 2.462], [-6.076, 1.343, 2.462], [-3.038, 1.343, 2.462], [-7.596, 3.399, 3.178], [-4.557, 3.399, 3.178], [-1.519, 3.399, 3.178], [-7.596, 1.509, 3.866], [-4.557, 1.509, 3.866], [-1.519, 1.509, 3.866], [-9.115, 5.727, 4.196], [-6.076, 5.727, 4.196], [-3.038, 5.727, 4.196], [-7.596, 4.734, 4.484], [-4.557, 4.734, 4.484], [-1.519, 4.734, 4.484], [-9.109, 1.87, 5.018], [-6.08, 1.845, 5.034], [-3.044, 1.872, 5.011], [-7.59, 4.301, 6.276], [-4.59, 4.251, 6.247], [-1.51, 4.258, 6.258], [-3.041, 1.372, 6.77], [-6.084, 1.366, 6.805], [-9.125, 1.393, 6.79], [-1.523, 0.37, 6.968], [-4.556, 0.4, 7.127], [-7.613, 0.404, 7.129], [-3.059, 4.607, 7.377], [-9.106, 4.633, 7.444], [-6.088, 4.616, 7.462], [-3.08, 2.717, 8.058], [-9.091, 2.745, 8.071], [-6.097, 2.686, 8.127], [-4.55, 4.734, 8.793], [-1.558, 4.78, 8.827], [-7.603, 4.783, 8.905], [-1.526, 2.909, 9.42], [-4.556, 2.775, 9.464], [-1.536, 1.026, 9.512], [-7.596, 2.862, 9.525], [-4.575, 0.878, 9.959], [-7.656, 0.943, 9.993], [-4.481, 6.095, 10.07], [-1.665, 6.115, 10.174], [-7.652, 6.041, 10.391], [-9.153, 3.187, 10.627], [-6.018, 3.173, 10.664], [-3.03, 3.02, 10.679], [-3.239, 5.687, 12.233], [-5.547, 4.303, 12.306], [-2.683, 2.138, 12.516], [-9.182, 3.394, 12.661], [-7.729, 5.552, 12.921], [-8.534, 0.566, 13.041], [-5.374, 1.775, 13.832], [-3.298, 5.534, 14.966], [-6.415, 5.18, 15.356], [-2.974, 2.662, 15.675], [-9.286, 5.912, 16.283], [-0.941, 1.315, 16.778], [-5.314, 1.446, 16.664], [-7.681, 2.887, 16.792], [-3.189, 0.32, 18.017], [-1.401, 3.63, 18.306], [-4.489, 3.52, 18.351], [-6.141, 0.827, 19.269], [-9.229, 0.71, 19.327], [-7.444, 4.021, 19.598], [-2.949, 1.463, 20.819], [-5.313, 2.908, 20.955], [-0.573, 3.032, 20.856], [-2.862, 4.561, 21.346]]}}, {"contact_face": "(021)", "contact_strains_percent": [6.3, -5.9], "area_angstrom2": 55.9, "formula": "Ga48O72Pt6Sn24", "electron_barrier_eV": 1.31, "hole_barrier_eV": 2.88, "interface_energy_J_per_m2": 1.13, "k_mesh": [4, 4, 1], "largest_force_eV_per_angstrom": 0.088, "relaxation_settled": true, "thickest_mixed_layer_angstrom": 0.0, "contact_atoms": 30, "contact_atoms_over_3.6_angstrom_from_the_semiconductors": 20, "structure_from_the_learned_potential": {"lattice_angstrom": [[-1.519, 6.128, 0.0], [-9.115, 0.0, 0.0], [-1.38, -2.7, 35.806]], "species": ["Sn", "Sn", "Pt", "Sn", "Sn", "Pt", "Sn", "Sn", "Sn", "Sn", "O", "O", "O", "Ga", "Ga", "Ga", "O", "O", "O", "Ga", "Ga", "Ga", "O", "O", "O", "O", "O", "O", "Ga", "Ga", "Ga", "O", "O", "O", "Ga", "Ga", "Ga", "O", "O", "O", "O", "O", "O", "Ga", "Ga", "Ga", "O", "O", "O", "Ga", "Ga", "Ga", "O", "O", "O", "O", "O", "O", "Ga", "Ga", "Ga", "O", "O", "O", "Ga", "Ga", "Ga", "O", "O", "O", "O", "O", "O", "Ga", "Ga", "Ga", "O", "O", "O", "Ga", "Ga", "Ga", "O", "O", "O", "O", "O", "O", "Ga", "Ga", "Ga", "O", "O", "O", "Ga", "Ga", "Ga", "O", "O", "O", "O", "O", "O", "Ga", "Ga", "Ga", "O", "O", "O", "Ga", "Ga", "Ga", "O", "O", "O", "O", "O", "O", "Ga", "Ga", "Ga", "O", "O", "O", "Ga", "Ga", "Ga", "O", "O", "O", "Sn", "Sn", "Sn", "Sn", "Pt", "Sn", "Sn", "Pt", "Sn", "Sn", "Sn", "Sn", "Pt", "Sn", "Sn", "Sn", "Sn", "Pt", "Sn", "Sn"], "cartesian_positions_angstrom": [[-8.426, 4.274, -15.264], [-4.348, 5.891, -14.869], [-1.613, 5.684, -14.524], [-2.686, 3.067, -14.322], [-7.036, 1.461, -14.378], [-7.646, 3.58, -12.761], [-6.467, 6.039, -12.69], [-5.006, 3.248, -12.681], [-0.783, 1.433, -12.539], [-9.851, 4.842, -12.082], [-1.428, 0.293, -10.807], [-7.668, 0.168, -10.719], [-4.562, 0.134, -10.701], [-7.577, 3.336, -10.268], [-4.571, 3.315, -10.112], [-1.52, 3.387, -10.041], [-3.019, 2.353, -9.869], [-9.108, 2.385, -9.779], [-6.098, 2.324, -9.766], [-2.995, 0.446, -9.588], [-6.099, 0.422, -9.513], [-9.114, 0.495, -9.447], [-4.519, 4.711, -8.888], [-7.598, 4.674, -8.891], [-1.545, 4.723, -8.762], [-4.546, 0.604, -8.131], [-1.532, 0.631, -8.121], [-7.591, 0.612, -8.094], [-6.08, 4.858, -7.438], [-9.114, 4.853, -7.396], [-3.041, 4.864, -7.386], [-3.046, 2.943, -7.116], [-6.063, 2.955, -7.099], [-9.12, 2.948, -7.085], [-4.557, 1.931, -6.805], [-7.587, 1.969, -6.797], [-1.528, 1.955, -6.789], [-1.521, 5.236, -6.248], [-7.59, 5.209, -6.274], [-4.564, 5.219, -6.272], [-7.593, 1.485, -5.033], [-4.557, 1.476, -5.033], [-1.523, 1.476, -5.028], [-1.519, 4.751, -4.484], [-7.596, 4.751, -4.484], [-4.557, 4.751, -4.484], [-9.115, 3.757, -4.196], [-6.076, 3.757, -4.196], [-3.038, 3.757, -4.196], [-9.115, 1.848, -3.866], [-6.076, 1.848, -3.866], [-3.038, 1.848, -3.866], [-1.519, 6.085, -3.178], [-7.596, 6.085, -3.178], [-4.557, 6.085, -3.178], [-7.596, 2.013, -2.462], [-4.557, 2.013, -2.462], [-1.519, 2.013, -2.462], [-7.596, 0.123, -1.775], [-4.557, 0.123, -1.775], [-1.519, 0.123, -1.775], [-9.115, 4.341, -1.445], [-6.076, 4.341, -1.445], [-3.038, 4.341, -1.445], [-7.596, 3.348, -1.156], [-4.557, 3.348, -1.156], [-1.519, 3.348, -1.156], [-9.115, 0.476, -0.616], [-6.076, 0.476, -0.616], [-3.038, 0.476, -0.616], [-7.596, 2.88, 0.616], [-4.557, 2.88, 0.616], [-1.519, 2.88, 0.616], [-9.115, 0.008, 1.156], [-6.076, 0.008, 1.156], [-3.038, 0.008, 1.156], [-9.115, 5.143, 1.445], [-6.076, 5.143, 1.445], [-3.038, 5.143, 1.445], [-9.115, 3.233, 1.775], [-6.076, 3.233, 1.775], [-3.038, 3.233, 1.775], [-9.115, 1.343, 2.462], [-6.076, 1.343, 2.462], [-3.038, 1.343, 2.462], [-7.596, 3.399, 3.178], [-4.557, 3.399, 3.178], [-1.519, 3.399, 3.178], [-7.596, 1.509, 3.866], [-4.557, 1.509, 3.866], [-1.519, 1.509, 3.866], [-9.115, 5.727, 4.196], [-6.076, 5.727, 4.196], [-3.038, 5.727, 4.196], [-7.596, 4.734, 4.484], [-4.557, 4.734, 4.484], [-1.519, 4.734, 4.484], [-9.111, 1.881, 5.03], [-6.077, 1.882, 5.033], [-3.041, 1.873, 5.033], [-7.591, 4.267, 6.273], [-4.563, 4.277, 6.275], [-1.518, 4.251, 6.249], [-9.105, 1.402, 6.79], [-3.046, 1.388, 6.797], [-6.075, 1.427, 6.805], [-1.513, 0.409, 7.085], [-4.57, 0.401, 7.097], [-7.587, 0.414, 7.115], [-9.114, 4.622, 7.386], [-3.039, 4.632, 7.397], [-6.074, 4.626, 7.437], [-3.044, 2.745, 8.092], [-9.103, 2.727, 8.12], [-6.088, 2.754, 8.13], [-1.495, 4.761, 8.762], [-7.636, 4.773, 8.888], [-4.558, 4.811, 8.893], [-1.521, 2.859, 9.444], [-4.538, 2.935, 9.511], [-7.642, 2.911, 9.59], [-1.524, 0.969, 9.782], [-4.535, 1.032, 9.761], [-7.617, 1.003, 9.867], [-1.516, 6.093, 10.048], [-6.063, 0.045, 10.106], [-4.576, 6.15, 10.266], [-6.075, 3.222, 10.7], [-2.969, 3.185, 10.717], [-9.209, 3.061, 10.808], [-2.3, 4.633, 12.081], [-0.74, 1.918, 12.537], [-5.62, 0.126, 12.67], [-5.682, 3.444, 12.687], [-4.504, 5.903, 12.756], [-7.939, 0.291, 14.319], [-3.588, 1.886, 14.391], [-1.421, 3.804, 14.526], [-7.8, 3.597, 14.864], [-3.724, 5.207, 15.263], [-5.248, 0.022, 16.409], [-1.138, 1.799, 16.488], [-7.528, 1.483, 16.794], [-5.328, 3.333, 17.126], [-10.29, 5.047, 17.12], [-3.245, 1.739, 18.684], [-8.206, 3.451, 18.681], [-6.003, 5.303, 19.011], [-3.274, 4.99, 19.321], [-6.767, 0.632, 19.397]]}, "structure_relaxed_in_r2scan": {"lattice_angstrom": [[-1.519, 6.128, 0.0], [-9.115, 0.0, 0.0], [-1.564, -2.553, 35.82]], "species": ["Sn", "Sn", "Pt", "Sn", "Sn", "Pt", "Sn", "Sn", "Sn", "Sn", "O", "O", "O", "Ga", "Ga", "Ga", "O", "O", "O", "Ga", "Ga", "Ga", "O", "O", "O", "O", "O", "O", "Ga", "Ga", "Ga", "O", "O", "O", "Ga", "Ga", "Ga", "O", "O", "O", "O", "O", "O", "Ga", "Ga", "Ga", "O", "O", "O", "Ga", "Ga", "Ga", "O", "O", "O", "O", "O", "O", "Ga", "Ga", "Ga", "O", "O", "O", "Ga", "Ga", "Ga", "O", "O", "O", "O", "O", "O", "Ga", "Ga", "Ga", "O", "O", "O", "Ga", "Ga", "Ga", "O", "O", "O", "O", "O", "O", "Ga", "Ga", "Ga", "O", "O", "O", "Ga", "Ga", "Ga", "O", "O", "O", "O", "O", "O", "Ga", "Ga", "Ga", "O", "O", "O", "Ga", "Ga", "Ga", "O", "O", "O", "O", "O", "O", "Ga", "Ga", "Ga", "O", "O", "O", "Ga", "Ga", "Ga", "O", "O", "O", "Sn", "Sn", "Sn", "Sn", "Pt", "Sn", "Sn", "Pt", "Sn", "Sn", "Sn", "Sn", "Pt", "Sn", "Sn", "Sn", "Sn", "Pt", "Sn", "Sn"], "cartesian_positions_angstrom": [[-8.424, 4.241, -15.27], [-4.32, 5.853, -14.819], [-1.589, 5.641, -14.496], [-2.768, 3.031, -14.362], [-7.02, 1.444, -14.352], [-7.682, 3.562, -12.748], [-6.44, 6.043, -12.71], [-5.038, 3.197, -12.666], [-0.82, 1.419, -12.582], [-9.842, 4.865, -12.056], [-1.423, 0.312, -10.806], [-7.662, 0.177, -10.68], [-4.553, 0.129, -10.7], [-7.587, 3.334, -10.257], [-4.568, 3.326, -10.114], [-1.551, 3.413, -10.07], [-3.028, 2.356, -9.817], [-9.129, 2.409, -9.768], [-6.099, 2.332, -9.756], [-2.993, 0.451, -9.596], [-6.09, 0.429, -9.512], [-9.117, 0.519, -9.434], [-4.52, 4.72, -8.869], [-7.597, 4.68, -8.867], [-1.548, 4.732, -8.742], [-4.553, 0.612, -8.121], [-1.53, 0.641, -8.11], [-7.593, 0.626, -8.078], [-6.08, 4.871, -7.443], [-9.117, 4.866, -7.406], [-3.039, 4.879, -7.391], [-3.048, 2.96, -7.081], [-6.062, 2.969, -7.078], [-9.119, 2.962, -7.062], [-4.557, 1.941, -6.81], [-7.587, 1.983, -6.797], [-1.528, 1.971, -6.794], [-1.521, 5.241, -6.236], [-7.592, 5.21, -6.264], [-4.564, 5.223, -6.263], [-7.592, 1.502, -5.024], [-4.558, 1.492, -5.026], [-1.522, 1.495, -5.023], [-1.519, 4.751, -4.484], [-7.596, 4.751, -4.484], [-4.557, 4.751, -4.484], [-9.115, 3.757, -4.196], [-6.076, 3.757, -4.196], [-3.038, 3.757, -4.196], [-9.115, 1.848, -3.866], [-6.076, 1.848, -3.866], [-3.038, 1.848, -3.866], [-1.519, 6.085, -3.178], [-7.596, 6.085, -3.178], [-4.557, 6.085, -3.178], [-7.596, 2.013, -2.462], [-4.557, 2.013, -2.462], [-1.519, 2.013, -2.462], [-7.596, 0.123, -1.775], [-4.557, 0.123, -1.775], [-1.519, 0.123, -1.775], [-9.115, 4.341, -1.445], [-6.076, 4.341, -1.445], [-3.038, 4.341, -1.445], [-7.596, 3.348, -1.156], [-4.557, 3.348, -1.156], [-1.519, 3.348, -1.156], [-9.115, 0.476, -0.616], [-6.076, 0.476, -0.616], [-3.038, 0.476, -0.616], [-7.596, 2.88, 0.616], [-4.557, 2.88, 0.616], [-1.519, 2.88, 0.616], [-9.115, 0.008, 1.156], [-6.076, 0.008, 1.156], [-3.038, 0.008, 1.156], [-9.115, 5.143, 1.445], [-6.076, 5.143, 1.445], [-3.038, 5.143, 1.445], [-9.115, 3.233, 1.775], [-6.076, 3.233, 1.775], [-3.038, 3.233, 1.775], [-9.115, 1.343, 2.462], [-6.076, 1.343, 2.462], [-3.038, 1.343, 2.462], [-7.596, 3.399, 3.178], [-4.557, 3.399, 3.178], [-1.519, 3.399, 3.178], [-7.596, 1.509, 3.866], [-4.557, 1.509, 3.866], [-1.519, 1.509, 3.866], [-9.115, 5.727, 4.196], [-6.076, 5.727, 4.196], [-3.038, 5.727, 4.196], [-7.596, 4.734, 4.484], [-4.557, 4.734, 4.484], [-1.519, 4.734, 4.484], [-9.111, 1.86, 5.023], [-6.076, 1.863, 5.026], [-3.041, 1.852, 5.024], [-7.586, 4.258, 6.262], [-4.558, 4.271, 6.263], [-1.514, 4.241, 6.235], [-9.103, 1.38, 6.793], [-3.044, 1.368, 6.796], [-6.074, 1.41, 6.809], [-1.512, 0.39, 7.063], [-4.569, 0.383, 7.078], [-7.582, 0.392, 7.08], [-9.11, 4.6, 7.39], [-3.032, 4.613, 7.407], [-6.068, 4.608, 7.443], [-3.035, 2.724, 8.078], [-9.097, 2.709, 8.108], [-6.075, 2.739, 8.121], [-1.483, 4.746, 8.742], [-7.624, 4.758, 8.868], [-4.547, 4.798, 8.866], [-1.508, 2.829, 9.433], [-4.534, 2.92, 9.511], [-7.63, 2.898, 9.594], [-1.493, 0.939, 9.77], [-4.523, 1.017, 9.755], [-7.596, 0.994, 9.817], [-1.476, 6.063, 10.07], [-6.055, 0.024, 10.114], [-4.555, 6.141, 10.259], [-6.069, 3.22, 10.7], [-2.96, 3.171, 10.68], [-9.198, 3.036, 10.805], [-2.289, 4.604, 12.058], [-0.671, 1.923, 12.581], [-5.57, 0.154, 12.662], [-5.686, 3.422, 12.708], [-4.451, 5.901, 12.748], [-7.837, 0.304, 14.36], [-3.581, 1.894, 14.353], [-1.412, 3.826, 14.496], [-7.795, 3.608, 14.823], [-3.694, 5.222, 15.265], [-5.22, 0.178, 16.416], [-1.141, 1.873, 16.547], [-7.566, 1.535, 16.829], [-5.421, 3.443, 17.055], [-10.366, 5.026, 17.138], [-3.302, 1.872, 18.681], [-8.245, 3.454, 18.765], [-6.105, 5.368, 18.989], [-3.415, 5.031, 19.266], [-6.935, 0.587, 19.401]]}}, {"contact_face": "(021)", "contact_strains_percent": [6.3, -5.9], "area_angstrom2": 55.9, "formula": "Ga48O73Pt7Sn27", "electron_barrier_eV": 0.91, "hole_barrier_eV": 3.27, "interface_energy_J_per_m2": 0.87, "rough_electron_barriers_at_the_semiconductors_upper_and_lower_faces_from_the_field_in_its_middle_eV": [0.75, 1.08], "k_mesh": [4, 4, 1], "largest_force_eV_per_angstrom": 0.076, "relaxation_settled": true, "thickest_mixed_layer_angstrom": 0.0, "contact_atoms": 34, "contact_atoms_over_3.6_angstrom_from_the_semiconductors": 25, "structure_from_the_learned_potential": {"lattice_angstrom": [[-1.519, 6.128, 0.0], [-9.115, 0.0, 0.0], [2.26, -0.105, 37.998]], "species": ["Sn", "Sn", "Sn", "Pt", "Sn", "Pt", "Sn", "Sn", "Sn", "Sn", "O", "O", "O", "Ga", "Ga", "Ga", "O", "O", "O", "Ga", "Ga", "Ga", "O", "O", "O", "O", "O", "O", "Ga", "Ga", "Ga", "O", "O", "O", "Ga", "Ga", "Ga", "O", "O", "O", "O", "O", "O", "Ga", "Ga", "Ga", "O", "O", "O", "Ga", "Ga", "Ga", "O", "O", "O", "O", "O", "O", "Ga", "Ga", "Ga", "O", "O", "O", "Ga", "Ga", "Ga", "O", "O", "O", "O", "O", "O", "Ga", "Ga", "Ga", "O", "O", "O", "Ga", "Ga", "Ga", "O", "O", "O", "O", "O", "O", "Ga", "Ga", "Ga", "O", "O", "O", "Ga", "Ga", "Ga", "O", "O", "O", "O", "O", "O", "Ga", "Ga", "Ga", "O", "O", "O", "Ga", "Ga", "Ga", "O", "O", "O", "O", "O", "O", "Ga", "Ga", "Ga", "O", "O", "Ga", "O", "Ga", "Ga", "O", "O", "O", "O", "Sn", "Sn", "Sn", "Pt", "Sn", "Sn", "Pt", "Sn", "Sn", "Sn", "Sn", "Pt", "Sn", "Sn", "Sn", "Sn", "Pt", "Sn", "Sn", "Sn", "Sn", "Pt", "Sn", "Sn"], "cartesian_positions_angstrom": [[-2.071, 4.941, -15.236], [-6.141, 3.034, -15.019], [-7.746, 5.862, -14.392], [-8.398, 1.329, -14.559], [-2.022, 1.667, -14.428], [-1.827, 3.783, -12.804], [-8.293, 3.482, -12.763], [-4.482, 3.84, -12.727], [-4.071, 0.444, -12.653], [-9.042, 0.118, -12.178], [-1.39, 0.265, -10.715], [-4.51, 0.177, -10.697], [-7.681, 0.22, -10.676], [-1.552, 3.398, -10.299], [-7.623, 3.338, -10.17], [-4.576, 3.343, -10.125], [-6.102, 2.351, -9.837], [-3.039, 2.371, -9.82], [-9.163, 2.416, -9.772], [-6.087, 0.456, -9.55], [-2.989, 0.484, -9.505], [-9.12, 0.521, -9.33], [-7.592, 4.719, -8.899], [-4.542, 4.721, -8.862], [-1.532, 4.689, -8.853], [-4.562, 0.619, -8.123], [-1.535, 0.622, -8.073], [-7.584, 0.623, -8.079], [-9.124, 4.832, -7.434], [-3.035, 4.828, -7.418], [-6.075, 4.874, -7.417], [-6.07, 2.957, -7.122], [-3.05, 2.937, -7.093], [-9.108, 2.938, -7.084], [-4.566, 1.941, -6.798], [-1.525, 1.973, -6.775], [-7.579, 1.968, -6.774], [-1.519, 5.202, -6.272], [-7.602, 5.199, -6.28], [-4.555, 5.212, -6.271], [-7.591, 1.474, -5.022], [-4.562, 1.474, -5.032], [-1.519, 1.476, -5.022], [-1.519, 4.751, -4.484], [-7.596, 4.751, -4.484], [-4.557, 4.751, -4.484], [-9.115, 3.757, -4.196], [-6.076, 3.757, -4.196], [-3.038, 3.757, -4.196], [-9.115, 1.848, -3.866], [-6.076, 1.848, -3.866], [-3.038, 1.848, -3.866], [-1.519, 6.085, -3.178], [-7.596, 6.085, -3.178], [-4.557, 6.085, -3.178], [-7.596, 2.013, -2.462], [-4.557, 2.013, -2.462], [-1.519, 2.013, -2.462], [-7.596, 0.123, -1.775], [-4.557, 0.123, -1.775], [-1.519, 0.123, -1.775], [-9.115, 4.341, -1.445], [-6.076, 4.341, -1.445], [-3.038, 4.341, -1.445], [-7.596, 3.348, -1.156], [-4.557, 3.348, -1.156], [-1.519, 3.348, -1.156], [-9.115, 0.476, -0.616], [-6.076, 0.476, -0.616], [-3.038, 0.476, -0.616], [-7.596, 2.88, 0.616], [-4.557, 2.88, 0.616], [-1.519, 2.88, 0.616], [-9.115, 0.008, 1.156], [-6.076, 0.008, 1.156], [-3.038, 0.008, 1.156], [-9.115, 5.143, 1.445], [-6.076, 5.143, 1.445], [-3.038, 5.143, 1.445], [-9.115, 3.233, 1.775], [-6.076, 3.233, 1.775], [-3.038, 3.233, 1.775], [-9.115, 1.343, 2.462], [-6.076, 1.343, 2.462], [-3.038, 1.343, 2.462], [-7.596, 3.399, 3.178], [-4.557, 3.399, 3.178], [-1.519, 3.399, 3.178], [-7.596, 1.509, 3.866], [-4.557, 1.509, 3.866], [-1.519, 1.509, 3.866], [-9.115, 5.727, 4.196], [-6.076, 5.727, 4.196], [-3.038, 5.727, 4.196], [-7.596, 4.734, 4.484], [-4.557, 4.734, 4.484], [-1.519, 4.734, 4.484], [-9.114, 1.872, 5.039], [-6.076, 1.867, 5.049], [-3.039, 1.881, 5.028], [-7.596, 4.273, 6.272], [-4.572, 4.258, 6.262], [-1.504, 4.265, 6.261], [-3.042, 1.411, 6.786], [-9.112, 1.405, 6.802], [-6.07, 1.421, 6.825], [-1.524, 0.413, 7.109], [-4.554, 0.416, 7.136], [-7.59, 0.434, 7.16], [-3.043, 4.619, 7.373], [-9.099, 4.645, 7.416], [-6.088, 4.625, 7.423], [-3.043, 2.744, 8.1], [-9.094, 2.728, 8.14], [-6.092, 2.746, 8.161], [-1.501, 4.8, 8.782], [-4.564, 4.804, 8.814], [-7.625, 4.796, 8.871], [-1.519, 2.926, 9.444], [-7.616, 2.901, 9.576], [-4.584, 2.954, 9.579], [-1.493, 1.038, 9.824], [-4.585, 1.055, 9.882], [-3.044, 0.1, 10.003], [-7.581, 0.977, 10.047], [-1.513, 6.103, 10.113], [-7.569, 6.094, 10.251], [-3.001, 3.201, 10.684], [-6.116, 3.226, 10.765], [-9.174, 3.193, 10.786], [-4.498, 5.474, 11.71], [-2.552, 4.684, 12.053], [-6.398, 4.703, 12.186], [-0.561, 2.014, 12.47], [-1.899, 3.477, 14.326], [-7.192, 1.605, 14.064], [-4.228, 2.094, 14.376], [-6.207, 4.056, 14.744], [-3.888, 5.422, 14.788], [-8.779, 4.865, 14.695], [-0.968, 1.668, 16.223], [-4.945, 0.127, 16.495], [-7.685, 0.45, 16.834], [-2.083, 4.565, 17.038], [-6.455, 2.896, 17.129], [-4.298, 6.134, 18.55], [-8.481, 4.559, 18.613], [-1.682, 2.557, 18.875], [-4.403, 2.852, 19.265], [-8.441, 1.254, 19.368], [-6.929, 6.338, 20.738], [-1.853, 4.717, 20.666], [-4.579, 4.931, 21.149], [-6.806, 3.031, 21.39], [-1.888, 1.356, 21.43]]}, "structure_relaxed_in_r2scan": {"lattice_angstrom": [[-1.519, 6.128, 0.0], [-9.115, 0.0, 0.0], [2.351, -0.063, 38.064]], "species": ["Sn", "Sn", "Sn", "Pt", "Sn", "Pt", "Sn", "Sn", "Sn", "Sn", "O", "O", "O", "Ga", "Ga", "Ga", "O", "O", "O", "Ga", "Ga", "Ga", "O", "O", "O", "O", "O", "O", "Ga", "Ga", "Ga", "O", "O", "O", "Ga", "Ga", "Ga", "O", "O", "O", "O", "O", "O", "Ga", "Ga", "Ga", "O", "O", "O", "Ga", "Ga", "Ga", "O", "O", "O", "O", "O", "O", "Ga", "Ga", "Ga", "O", "O", "O", "Ga", "Ga", "Ga", "O", "O", "O", "O", "O", "O", "Ga", "Ga", "Ga", "O", "O", "O", "Ga", "Ga", "Ga", "O", "O", "O", "O", "O", "O", "Ga", "Ga", "Ga", "O", "O", "O", "Ga", "Ga", "Ga", "O", "O", "O", "O", "O", "O", "Ga", "Ga", "Ga", "O", "O", "O", "Ga", "Ga", "Ga", "O", "O", "O", "O", "O", "O", "Ga", "Ga", "Ga", "O", "O", "Ga", "O", "Ga", "Ga", "O", "O", "O", "O", "Sn", "Sn", "Sn", "Pt", "Sn", "Sn", "Pt", "Sn", "Sn", "Sn", "Sn", "Pt", "Sn", "Sn", "Sn", "Sn", "Pt", "Sn", "Sn", "Sn", "Sn", "Pt", "Sn", "Sn"], "cartesian_positions_angstrom": [[-2.094, 4.839, -15.213], [-6.128, 2.946, -14.978], [-7.702, 5.802, -14.357], [-8.402, 1.275, -14.521], [-1.971, 1.666, -14.494], [-1.866, 3.726, -12.746], [-8.321, 3.451, -12.749], [-4.557, 4.012, -12.736], [-4.062, 0.67, -12.665], [-9.076, 0.081, -12.168], [-1.383, 0.266, -10.68], [-4.502, 0.21, -10.707], [-7.699, 0.19, -10.664], [-1.547, 3.395, -10.251], [-7.612, 3.343, -10.194], [-4.587, 3.378, -10.166], [-6.096, 2.354, -9.827], [-3.053, 2.389, -9.815], [-9.152, 2.427, -9.734], [-6.08, 0.458, -9.572], [-2.999, 0.496, -9.5], [-9.114, 0.534, -9.312], [-7.585, 4.724, -8.892], [-4.538, 4.727, -8.844], [-1.53, 4.694, -8.815], [-4.557, 0.628, -8.115], [-1.535, 0.637, -8.059], [-7.583, 0.629, -8.068], [-9.119, 4.845, -7.434], [-3.038, 4.843, -7.417], [-6.072, 4.883, -7.433], [-6.069, 2.969, -7.101], [-3.049, 2.951, -7.07], [-9.106, 2.953, -7.057], [-4.565, 1.953, -6.805], [-1.524, 1.988, -6.772], [-7.577, 1.979, -6.778], [-1.518, 5.208, -6.258], [-7.596, 5.198, -6.273], [-4.558, 5.213, -6.261], [-7.591, 1.49, -5.017], [-4.561, 1.492, -5.027], [-1.519, 1.491, -5.014], [-1.519, 4.751, -4.484], [-7.596, 4.751, -4.484], [-4.557, 4.751, -4.484], [-9.115, 3.757, -4.196], [-6.076, 3.757, -4.196], [-3.038, 3.757, -4.196], [-9.115, 1.848, -3.866], [-6.076, 1.848, -3.866], [-3.038, 1.848, -3.866], [-1.519, 6.085, -3.178], [-7.596, 6.085, -3.178], [-4.557, 6.085, -3.178], [-7.596, 2.013, -2.462], [-4.557, 2.013, -2.462], [-1.519, 2.013, -2.462], [-7.596, 0.123, -1.775], [-4.557, 0.123, -1.775], [-1.519, 0.123, -1.775], [-9.115, 4.341, -1.445], [-6.076, 4.341, -1.445], [-3.038, 4.341, -1.445], [-7.596, 3.348, -1.156], [-4.557, 3.348, -1.156], [-1.519, 3.348, -1.156], [-9.115, 0.476, -0.616], [-6.076, 0.476, -0.616], [-3.038, 0.476, -0.616], [-7.596, 2.88, 0.616], [-4.557, 2.88, 0.616], [-1.519, 2.88, 0.616], [-9.115, 0.008, 1.156], [-6.076, 0.008, 1.156], [-3.038, 0.008, 1.156], [-9.115, 5.143, 1.445], [-6.076, 5.143, 1.445], [-3.038, 5.143, 1.445], [-9.115, 3.233, 1.775], [-6.076, 3.233, 1.775], [-3.038, 3.233, 1.775], [-9.115, 1.343, 2.462], [-6.076, 1.343, 2.462], [-3.038, 1.343, 2.462], [-7.596, 3.399, 3.178], [-4.557, 3.399, 3.178], [-1.519, 3.399, 3.178], [-7.596, 1.509, 3.866], [-4.557, 1.509, 3.866], [-1.519, 1.509, 3.866], [-9.115, 5.727, 4.196], [-6.076, 5.727, 4.196], [-3.038, 5.727, 4.196], [-7.596, 4.734, 4.484], [-4.557, 4.734, 4.484], [-1.519, 4.734, 4.484], [-9.114, 1.85, 5.034], [-6.077, 1.845, 5.042], [-3.04, 1.858, 5.021], [-7.6, 4.257, 6.259], [-4.575, 4.239, 6.247], [-1.505, 4.243, 6.245], [-3.047, 1.377, 6.783], [-9.118, 1.375, 6.803], [-6.075, 1.392, 6.825], [-1.527, 0.376, 7.071], [-4.56, 0.382, 7.11], [-7.596, 0.402, 7.137], [-3.044, 4.582, 7.374], [-9.104, 4.611, 7.421], [-6.094, 4.587, 7.425], [-3.044, 2.714, 8.085], [-9.097, 2.699, 8.134], [-6.102, 2.715, 8.148], [-1.507, 4.767, 8.761], [-4.572, 4.773, 8.79], [-7.634, 4.767, 8.852], [-1.524, 2.889, 9.45], [-7.638, 2.868, 9.589], [-4.597, 2.928, 9.578], [-1.493, 0.997, 9.762], [-4.594, 1.034, 9.852], [-3.05, 0.09, 9.964], [-7.594, 0.944, 10.028], [-1.522, 6.062, 10.118], [-7.578, 6.072, 10.244], [-3.013, 3.167, 10.672], [-6.129, 3.192, 10.751], [-9.204, 3.129, 10.803], [-4.502, 5.428, 11.645], [-2.565, 4.671, 12.032], [-6.39, 4.688, 12.16], [-0.672, 2.047, 12.6], [-1.954, 3.704, 14.4], [-7.263, 1.74, 14.123], [-4.235, 2.275, 14.551], [-6.208, 4.177, 14.722], [-3.94, 5.714, 14.717], [-8.777, 5.026, 14.72], [-0.979, 1.824, 16.302], [-4.956, 0.171, 16.608], [-7.678, 0.579, 16.89], [-2.11, 4.734, 17.043], [-6.354, 2.995, 17.135], [-4.331, 6.207, 18.636], [-8.475, 4.577, 18.642], [-1.574, 2.699, 18.893], [-4.309, 2.939, 19.265], [-8.38, 1.296, 19.438], [-6.912, 6.308, 20.838], [-1.804, 4.758, 20.782], [-4.546, 4.903, 21.233], [-6.679, 3.052, 21.396], [-1.772, 1.341, 21.436]]}}], "notes_on_the_results": {"notes": ["the search could add or remove atoms at the chemical potentials given, as if from a reservoir, and the interface energy includes what that gained; had the two crystals been their only source, with pure elements left over, the same cells would give 1.17 J/m², or less if those elements reacted in turn", "the valence edge is the highest level on the k-mesh, without spin–orbit coupling, so the gap and the hole barrier may be a little over this method's converged values"]}, "run_times": ["structure search with the learned potential PET-MAD, 11 runs (149 to 219 atoms): 684 to 1,240 s each on 16 vCPUs (AMD EPYC).", "r²SCAN relaxation, 2 runs (150 to 155 atoms): 261 to 357 s each on 16 vCPUs (AMD EPYC, Intel Xeon).", "r²SCAN single point (150 atoms): 925 s on 16 vCPUs (Intel Xeon).", "r²SCAN single point (155 atoms): 328 s on 16 vCPUs (Intel Xeon).", "structure search with the learned potential PET-MAD (154 atoms): 697 s on 16 vCPUs (Intel Xeon).", "r²SCAN relaxation of a contact's cell (154 atoms): 184 s on 16 vCPUs (AMD EPYC).", "r²SCAN single point of a contact's cell (154 atoms): 140 s on 32 vCPUs (Intel Xeon).", "r²SCAN single point of the bulk semiconductor in the DFT code (10 atoms): 5 s on 16 vCPUs (AMD EPYC).", "r²SCAN single points of the bulk references in the DFT code, 4 runs (2 to 10 atoms): 7 to 40 s each on 8 vCPUs (AMD EPYC, Intel Xeon).", "r²SCAN single points of the bulk references in the DFT code, 2 runs (1 to 4 atoms): 4 to 7 s each on 16 vCPUs (AMD EPYC)."]}